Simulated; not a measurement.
{"formula": "BaPt", "space_group": "Cmcm", "property": "optical response and colour of a metal", "method": {"name": "r²SCAN", "program": "dft", "known_error": "In our tests on 21 metals, its reflectance near 633 nm missed the measured one by 4 percentage points in the median, but by 19 to 28 in copper, TiN and AuAl₂, and in an earlier test by 38 in VN."}, "notes": ["The spectrum is that of independent particles, without local fields or spin–orbit coupling. The free electrons' damping isn't calculated, but taken as 0.1 eV. The transitions between bands are smeared by 0.1 eV, and their lifetimes, which would smooth peaks and dips, are left out.", "A reflectance is a flat surface's at normal incidence, and the colour is that of its mirror reflection in daylight. They and ε are means over polarisations. The film is free-standing and has that mean ε, and the sunlight is AM1.5G. The sphere is far smaller than the wavelength, and a value for a range is a mean over photon energy."], "caution": "Some of these results are doubtful; see the notes after them.", "values": {"unscreened_plasma_energy_of_free_electrons_eV": null, "polarisation_of_plasmon_and_onset": "none, as they are those of the mean ε", "lowest_plasmon_eV": null, "interband_onset_eV": null, "reflectance_percent": {"450 nm": 43, "550 nm": 44, "633 nm": 43, "650 nm": 43}, "permittivity_at_633_nm": {"ε1": 5.8, "ε2": 13}, "interband_ε2": {"0.5 eV": 19, "0.75 eV": 13, "1 eV": 13, "1.25 eV": 15, "1.5 eV": 18, "2 eV": 13, "3 eV": 13, "5 eV": 5.6}, "colour_CIELAB": {"L*": 72, "a*": -2, "b*": 0, "C*": 2}, "sunlight_absorbed_by_an_opaque_piece_percent": 56, "daylight_through_a_10_nm_film_percent": 34, "width_of_hyperbolic_range_eV": 0.0, "absorption_of_a_small_sphere_in_water_um2_per_um3": {"400 to 700 nm": 13, "700 to 1350 nm": 4.0}, "mean_interband_ε2_from_800_to_2500_nm": 15}, "structure": {"cell": {"a": 4.4, "b": 11.614, "c": 4.632}, "sites": [["Ba", "4c", 0, 0.1393, 0.25], ["Pt", "4c", 0, 0.4275, 0.25]], "relaxed_in": "r²SCAN", "starting_structure": "a calculated one from the Alexandria database"}, "ground_state": {"method": "r²SCAN", "program": "dft", "energy_above_hull_meV_per_atom": 50, "magnetic_order": "none"}, "notes_on_the_results": {"notes": ["In this method it is a semimetal, whose few free carriers depend on how the Fermi level is smeared. Their plasma energy comes out about 1.3 eV (0.9 along a, 1.1 along b and 1.7 along c), which is too rough to count as a value, and the plasmon gets none either.", "Up to 8 eV, the mean ε₂ of the transitions between bands has a local peak of 19 at 1.6 eV. It is already over 1 at 0.3 eV, the lowest energy that is looked at, so no onset is given.", "At 633 nm, by axis, ε is 9.4 + 8.0i along a, 11 + 9.3i along b and −3.1 + 22i along c. Depending on the polarisation, it reflects 34% along a, 37% along b and 58% along c, a contrast of 24 points.", "The absorption of a small sphere of it in water has no strong, clear peak between 0.5 and 5 eV, but rises to 96 μm² per μm³ by 5 eV. The sphere's plasmon needs ε₁ near −3.5 and a small ε₂.", "From 6.13 eV to 8 eV, the highest that is looked at, ε₁ is negative for one polarisation and positive for another, and that is the widest of several such stretches. But to count as hyperbolic it has to be larger in size than ε₂ in both, and no such range is 0.05 eV wide. Within that stretch it comes nearest at 7.37 eV, where ε is −1.0 + 2.6i along a, 0.27 + 2.7i along b and 0.93 + 2.4i along c.", "The remaining notes are on the crystal's structure and ground state.", "The crystal lies 50 meV per atom above another structure of this formula, a measured one (COD 4113101) in space group P6_3/mmc."]}, "run_times": {"this_property": ["r²SCAN single point with independent-particle optics (4 atoms, 480 k-points, 240-point k-mesh for the optics, 81 bands, k·p interpolation between the k-points): 26 s on 4 vCPUs (AMD EPYC)."]}}